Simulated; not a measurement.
{"formula": "CrRh4AgGa2", "space_group": "P4/mmm", "property": "Bader charges", "method": {"name": "r²SCAN, with Bader's analysis of the density", "program": "our DFT code", "known_error": "In our tests on over 100 crystals, our DFT code's and VASP's mean charges of an element differed by 0.01 e in the median, and by about 0.3 e at most, in perchlorates, where our DFT code's match a calculation with all the electrons."}, "notes": ["Sites are numbered by element in the order of the structure's list, and are given only where an element's atoms differ by 0.05 e or more.", "A Bader charge is not an oxidation state: in a salt it's usually smaller, and in an alloy it also counts how the atoms share the space.", "Our own script averages the atoms' charges, and gives any maximum of the density on a bond between two like atoms of a non-metal or metalloid to those atoms.", "Electrons between the atoms, as in an electride, count as an atom's unless the density has a maximum there.", "The remaining notes are on the crystal's structure and ground state.", "r²SCAN puts the magnetic metals Cr, Fe and Co too low in energy beside many of their compounds, so one that has been made can seem unstable, most of all where that element is among its competing phases.", "r²SCAN can give a metal moments that are too large, or that the real one lacks, and can choose the wrong order."], "structure": {"cell": {"a": 4.224, "c": 6.286}, "sites": [["Cr", "1a", 0, 0, 0], ["Rh", "4i", 0, 0.5, 0.2347], ["Ag", "1d", 0.5, 0.5, 0.5], ["Ga", "1b", 0, 0, 0.5], ["Ga", "1c", 0.5, 0.5, 0]], "relaxed_in": "r²SCAN", "starting_structure": "a calculated one from the Open Quantum Materials Database"}, "values": {"mean_charges_e": {"Cr": 1.03, "Rh": -0.54, "Ag": 0.0, "Ga": 0.56}, "charges_of_unlike_sites_e": {"Ga1": 0.51, "Ga2": 0.61}, "mean_basin_volumes_Å3": {"Cr": 9.5, "Rh": 16.3, "Ag": 14.4, "Ga": 11.5}}, "ground_state": {"method": "r²SCAN", "program": "our DFT code", "energy_above_hull_meV_per_atom": 73, "magnetic_order": "antiferromagnetic"}, "run_times": {"this_property": ["Our DFT code, r²SCAN single point with Bader charges (16 atoms, 392 k-points, spin-polarised): 38 s on 16 vCPUs (AMD EPYC)."]}}